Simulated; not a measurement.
{"formula": "Rh2CrSn", "space_group": "I4/mmm", "property": "relaxed structure and formation energy", "method": {"name": "r²SCAN", "program": "dft", "known_error": "On magnetic metals in our tests, it missed measured formation enthalpies by 0.08 eV per atom and volumes by 2% on average."}, "notes": ["A learned potential took the relaxation's first steps, and DFT finished it. No distortion of lower symmetry was looked for, except any that an order of spins or orbitals brings, so the crystal may be unstable against one.", "The values with spin–orbit coupling rest on a further run, with no atom moved and the spins started along c. All the others leave it out.", "The hull is built from a list of measured and predicted phases of these elements, in the same method. Most of those were relaxed by a learned potential and then loosely by DFT, which in a few left the potential's cell as it was.", "In our tests the cohesive energies of 22 transition metals missed by 0.4 eV per atom on average, and a compound carries its elements' errors in proportion.", "The states at the Fermi level are averaged over about 0.1 eV.", "r²SCAN puts the magnetic metals Cr, Fe and Co too low in energy beside many of their compounds, so one that has been made can seem unstable, most of all where that element is among its competing phases. In our tests, the formation energies of CoSb, Co₂P, Zr₂Co, HfCo₂, FeGe, FeSi and Cr₃Si lay about 0.1 to 0.2 eV per atom above measured ones, but those of Pt's alloys with Cr or Fe (CrPt₃, FePt, FePt₃ and Fe₃Pt) lay about as far below. r²SCAN puts grey tin, the reference for Sn, about 0.1 eV per atom too far below white tin, the metal (against the real difference in Mehl et al., arXiv:2010.07168). So a metal's formation energy can be about 0.1 eV too high for each Sn atom, as our fit to measured intermetallics also finds, with a wide scatter. That changes its energy above the hull only where elemental Sn is a competing phase.", "r²SCAN can give a metal moments that are too large, or that the real one lacks, and can choose the wrong order."], "values": {"formation_energy_eV_per_atom": -0.414, "energy_above_hull_meV_per_atom": 0, "cohesive_energy_eV_per_atom": 4.82, "band_gap_eV": 0.0, "states_at_fermi_level_per_eV_per_atom": 0.53, "unenhanced_sommerfeld_coefficient_mJ_per_K2_per_mol_of_atoms": 1.25, "density_g_per_cm3": 10.33, "volume_Å3_per_atom": 15.14, "magnetic_order": "antiferromagnetic", "kind_of_order_is_decided_in_this_method": true, "net_moment_μB_per_formula_unit": 0.0, "formation_energy_with_spin_orbit_eV_per_atom": -0.41, "band_gap_with_spin_orbit_eV": 0.0, "states_at_fermi_level_with_spin_orbit_per_eV_per_atom": 0.53, "dimensions_of_bonding": 3, "is_polar": false, "nearest_neighbours_Å": {"Rh–Cr": 2.73, "Rh–Sn": 2.73}, "neighbours": {"Rh": "4 Cr at 2.73 Å, 4 Sn at 2.73 Å and 4 Rh at 2.91 Å [cuboctahedron]", "Cr": "8 Rh at 2.73 Å and 4 Sn at 2.91 Å [cuboctahedron]", "Sn": "8 Rh at 2.73 Å and 4 Cr at 2.91 Å [cuboctahedron]"}, "lowest_mixture_of_other_formulas": [{"formula": "CrRh", "space_group": "P4/mmm", "share_of_atoms": 0.5, "formation_energy_eV_per_atom": -0.15, "structure_is_by_analogy": true}, {"formula": "RhSn", "space_group": "Pnma", "share_of_atoms": 0.5, "formation_energy_eV_per_atom": -0.488, "structure_is_by_analogy": true}], "energy_above_that_mixture_meV_per_atom": -95}, "structure": {"cell": {"a": 4.108, "c": 7.174}, "sites": [["Rh", "4d", 0, 0.5, 0.25], ["Cr", "2a", 0, 0, 0], ["Sn", "2b", 0, 0, 0.5]], "relaxed_in": "r²SCAN", "before_relaxation": {"source": "a calculated one from the Materials Project", "space_group": "I4/mmm", "cell": {"a": 4.108, "c": 7.306}, "sites": [["Rh", "4d", 0, 0.5, 0.25], ["Cr", "2a", 0, 0, 0], ["Sn", "2b", 0, 0, 0.5]]}}, "notes_on_the_results": {"notes": ["The formation energy is relative to fcc Rh, antiferromagnetic bcc Cr and grey Sn.", "The RhSn in the mixture lies 27 meV per atom below a measured form, which is in space group P2_13 (COD 1538742).", "Another structure of this formula, one from the Materials Project in space group Fm-3m, lies 31 meV per atom above the crystal."]}, "run_times": {"relaxation_and_ground_state": ["r²SCAN single point, 8 runs (spin-polarised): from 5 s (4 atoms, 144 k-points) to 23 s (8 atoms, 720 k-points) on 4 vCPUs (AMD EPYC), summing to 82 s.", "r²SCAN single point, 5 runs (spin-polarised, light settings): from 9 s (16 atoms, 200 k-points) to 13 s (16 atoms, 216 k-points) on 16 vCPUs, summing to 53 s.", "r²SCAN relaxation (4 atoms, 600 k-points, spin-polarised, 6 steps): 31 s on 4 vCPUs (AMD EPYC).", "r²SCAN relaxation, 2 runs (spin-polarised): 22 s (8 atoms, 300 k-points, 6 steps) and 83 s (4 atoms, 3,456 k-points, 8 steps) on 16 vCPUs (AMD EPYC).", "r²SCAN single point with band energies (8 atoms, 720 k-points, bands at 186 k-points, spin-polarised): 12 s on 16 vCPUs (AMD EPYC).", "r²SCAN single point with density of states (8 atoms, 144 k-points, 1,152-point k-mesh for the density of states, spin-polarised): 35 s on 4 vCPUs (Intel Xeon).", "r²SCAN+SOC single point with density of states (8 atoms, 144 k-points, 1,152-point k-mesh for the density of states): 42 s on 16 vCPUs (AMD EPYC).", "Together these used 66 vCPU-minutes."]}}